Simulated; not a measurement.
{"formula": "C13H19NO7", "space_group": "P2_1", "property": "electric field gradients and quadrupole couplings", "method": {"name": "r²SCAN+rVV10", "program": "dft", "known_error": "In our tests on 74 crystals, 83 quadrupole couplings of various elements lay typically 10% from the measured ones, and within 25% four times in five, though small ones can be far off."}, "notes": ["The gradients are for atoms at rest. Vzz is the tensor's principal value of largest size. A coupling is the size of eQVzz/h, for the isotope's tabulated quadrupole moment Q (Stone, IAEA, INDC(NDS)-0833, 2021). A site's number counts its element's sites in the structure's order.", "Our tests had no ²H, and no ¹⁴N in a molecule. Where water or a CH₃, NH₃ or NH₄ group turns, a measured coupling is an average, and can be far smaller.", "The remaining notes are on the crystal's structure and ground state.", "In a crystal of molecules, the gap in r²SCAN+rVV10 was typically 35 to 45% narrower than by G₀W₀ in our tests."], "caution": "Some of these results are doubtful; see the notes after them.", "structure": {"cell": {"a": 8.133, "b": 7.771, "c": 10.997, "beta": 107.56}, "sites": [["C", "2a", 0.005, 0, 0.058], ["C", "2a", 0.0259, 0.9239, 0.8516], ["C", "2a", 0.0728, 0.2535, 0.5046], ["C", "2a", 0.0633, 0.7482, 0.4281], ["C", "2a", 0.116, 0.9583, 0.9821], ["C", "2a", 0.1385, 0.8956, 0.2642], ["C", "2a", 0.1497, 0.4296, 0.1921], ["C", "2a", 0.1719, 0.5066, 0.9893], ["C", "2a", 0.2436, 0.7692, 0.5216], ["C", "2a", 0.2852, 0.5498, 0.9097], ["C", "2a", 0.3203, 0.9283, 0.3495], ["C", "2a", 0.374, 0.7853, 0.4484], ["C", "2a", 0.4353, 0.4862, 0.1724], ["H", "2a", 0.0517, 0.1488, 0.4357], ["H", "2a", 0.0634, 0.3772, 0.455], ["H", "2a", 0.0565, 0.6252, 0.3774], ["H", "2a", 0.0981, 0.8875, 0.7874], ["H", "2a", 0.1314, 0.7778, 0.2071], ["H", "2a", 0.2222, 0.399, 0.2895], ["H", "2a", 0.2082, 0.574, 0.8119], ["H", "2a", 0.264, 0.3331, 0.6473], ["H", "2a", 0.2475, 0.889, 0.5762], ["H", "2a", 0.3191, 0.0505, 0.3993], ["H", "2a", 0.3621, 0.664, 0.9475], ["H", "2a", 0.3753, 0.4451, 0.9105], ["H", "2a", 0.3787, 0.6624, 0.3997], ["H", "2a", 0.3722, 0.9572, 0.1851], ["H", "2a", 0.3776, 0.2928, 0.5081], ["H", "2a", 0.3964, 0.6032, 0.6422], ["H", "2a", 0.4694, 0.433, 0.2682], ["H", "2a", 0.4732, 0.6215, 0.1775], ["H", "2a", 0.5019, 0.4167, 0.1153], ["O", "2a", 0.0235, 0.8848, 0.3376], ["O", "2a", 0.0846, 0.0385, 0.1838], ["O", "2a", 0.2415, 0.2332, 0.5919], ["O", "2a", 0.2781, 0.9505, 0.0294], ["O", "2a", 0.2733, 0.6244, 0.6031], ["O", "2a", 0.4379, 0.9395, 0.2773], ["O", "2a", 0.4624, 0.3193, 0.4631], ["N", "2a", 0.2477, 0.4714, 0.1161]], "relaxed_in": "r²SCAN+rVV10", "starting_structure": "a measured one from the Crystallography Open Database"}, "values": {"sites": {"C1": {"Vzz_1e21_V_per_m2": 2.88, "asymmetry": 0.78}, "C2": {"Vzz_1e21_V_per_m2": 1.66, "asymmetry": 0.2}, "C3": {"Vzz_1e21_V_per_m2": 3.97, "asymmetry": 0.38}, "C4": {"Vzz_1e21_V_per_m2": 3.79, "asymmetry": 0.1}, "C5": {"Vzz_1e21_V_per_m2": 3.49, "asymmetry": 0.49}, "C6": {"Vzz_1e21_V_per_m2": -3.79, "asymmetry": 0.68}, "C7": {"Vzz_1e21_V_per_m2": -3.11, "asymmetry": 0.42}, "C8": {"Vzz_1e21_V_per_m2": -2.79, "asymmetry": 0.41}, "C9": {"Vzz_1e21_V_per_m2": 3.24, "asymmetry": 0.07}, "C10": {"Vzz_1e21_V_per_m2": 1.38, "asymmetry": 0.74}, "C11": {"Vzz_1e21_V_per_m2": 3.39, "asymmetry": 0.12}, "C12": {"Vzz_1e21_V_per_m2": 3.22, "asymmetry": 0.04}, "C13": {"Vzz_1e21_V_per_m2": 3.97, "asymmetry": 0.14}, "H1": {"Vzz_1e21_V_per_m2": 2.6, "asymmetry": 0.07, "isotope": "2H", "quadrupole_coupling_size_MHz": 0.179, "highest_NQR_line_MHz": 0.138}, "H2": {"Vzz_1e21_V_per_m2": 2.66, "asymmetry": 0.07, "isotope": "2H", "quadrupole_coupling_size_MHz": 0.184, "highest_NQR_line_MHz": 0.141}, "H3": {"Vzz_1e21_V_per_m2": 2.59, "asymmetry": 0.05, "isotope": "2H", "quadrupole_coupling_size_MHz": 0.179, "highest_NQR_line_MHz": 0.137}, "H4": {"Vzz_1e21_V_per_m2": 2.91, "asymmetry": 0.08, "isotope": "2H", "quadrupole_coupling_size_MHz": 0.201, "highest_NQR_line_MHz": 0.155}, "H5": {"Vzz_1e21_V_per_m2": 2.47, "asymmetry": 0.06, "isotope": "2H", "quadrupole_coupling_size_MHz": 0.171, "highest_NQR_line_MHz": 0.13}, "H6": {"Vzz_1e21_V_per_m2": 2.78, "asymmetry": 0.1, "isotope": "2H", "quadrupole_coupling_size_MHz": 0.192, "highest_NQR_line_MHz": 0.149}, "H7": {"Vzz_1e21_V_per_m2": 2.77, "asymmetry": 0.02, "isotope": "2H", "quadrupole_coupling_size_MHz": 0.191, "highest_NQR_line_MHz": 0.145}, "H8": {"Vzz_1e21_V_per_m2": 4.03, "asymmetry": 0.12, "isotope": "2H", "quadrupole_coupling_size_MHz": 0.279, "highest_NQR_line_MHz": 0.217}, "H9": {"Vzz_1e21_V_per_m2": 2.49, "asymmetry": 0.04, "isotope": "2H", "quadrupole_coupling_size_MHz": 0.172, "highest_NQR_line_MHz": 0.131}, "H10": {"Vzz_1e21_V_per_m2": 2.57, "asymmetry": 0.05, "isotope": "2H", "quadrupole_coupling_size_MHz": 0.178, "highest_NQR_line_MHz": 0.135}, "H11": {"Vzz_1e21_V_per_m2": 2.75, "asymmetry": 0.05, "isotope": "2H", "quadrupole_coupling_size_MHz": 0.19, "highest_NQR_line_MHz": 0.144}, "H12": {"Vzz_1e21_V_per_m2": 2.77, "asymmetry": 0.04, "isotope": "2H", "quadrupole_coupling_size_MHz": 0.191, "highest_NQR_line_MHz": 0.145}, "H13": {"Vzz_1e21_V_per_m2": 2.54, "asymmetry": 0.07, "isotope": "2H", "quadrupole_coupling_size_MHz": 0.176, "highest_NQR_line_MHz": 0.135}, "H14": {"Vzz_1e21_V_per_m2": 2.55, "asymmetry": 0.23, "isotope": "2H", "quadrupole_coupling_size_MHz": 0.176, "highest_NQR_line_MHz": 0.142}, "H15": {"Vzz_1e21_V_per_m2": 3.17, "asymmetry": 0.18, "isotope": "2H", "quadrupole_coupling_size_MHz": 0.219, "highest_NQR_line_MHz": 0.174}, "H16": {"Vzz_1e21_V_per_m2": 3.61, "asymmetry": 0.13, "isotope": "2H", "quadrupole_coupling_size_MHz": 0.249, "highest_NQR_line_MHz": 0.195}, "H17": {"Vzz_1e21_V_per_m2": 2.67, "asymmetry": 0.1, "isotope": "2H", "quadrupole_coupling_size_MHz": 0.185, "highest_NQR_line_MHz": 0.143}, "H18": {"Vzz_1e21_V_per_m2": 2.69, "asymmetry": 0.08, "isotope": "2H", "quadrupole_coupling_size_MHz": 0.186, "highest_NQR_line_MHz": 0.143}, "H19": {"Vzz_1e21_V_per_m2": 2.73, "asymmetry": 0.09, "isotope": "2H", "quadrupole_coupling_size_MHz": 0.189, "highest_NQR_line_MHz": 0.146}, "O1": {"Vzz_1e21_V_per_m2": -18.3, "asymmetry": 0.89, "isotope": "17O", "quadrupole_coupling_size_MHz": 11.3, "highest_NQR_line_MHz": 3.05}, "O2": {"Vzz_1e21_V_per_m2": -18.4, "asymmetry": 0.98, "isotope": "17O", "quadrupole_coupling_size_MHz": 11.4, "highest_NQR_line_MHz": 3.02}, "O3": {"Vzz_1e21_V_per_m2": -16.0, "asymmetry": 0.93, "isotope": "17O", "quadrupole_coupling_size_MHz": 9.9, "highest_NQR_line_MHz": 2.65}, "O4": {"Vzz_1e21_V_per_m2": -13.3, "asymmetry": 0.68, "isotope": "17O", "quadrupole_coupling_size_MHz": 8.24, "highest_NQR_line_MHz": 2.3}, "O5": {"Vzz_1e21_V_per_m2": -16.6, "asymmetry": 0.98, "isotope": "17O", "quadrupole_coupling_size_MHz": 10.3, "highest_NQR_line_MHz": 2.73}, "O6": {"Vzz_1e21_V_per_m2": 15.8, "asymmetry": 0.91, "isotope": "17O", "quadrupole_coupling_size_MHz": 9.81, "highest_NQR_line_MHz": 2.63}, "O7": {"Vzz_1e21_V_per_m2": -16.1, "asymmetry": 0.93, "isotope": "17O", "quadrupole_coupling_size_MHz": 9.97, "highest_NQR_line_MHz": 2.67}, "N": {"Vzz_1e21_V_per_m2": -5.39, "asymmetry": 0.08, "Vzz_axis": "at 89° to its shortest bond (to C)", "isotope": "14N", "quadrupole_coupling_size_MHz": 2.66, "highest_NQR_line_MHz": 2.05}}}, "ground_state": {"method": "r²SCAN+rVV10", "program": "dft", "energy_above_hull_meV_per_atom": 214, "magnetic_order": "none"}, "notes_on_the_results": {"notes": ["Among the atoms of N, Vzz lies along 2 different directions.", "By Löwdin's projections, N's p orbital along the axis of Vzz holds 1.46 electrons, and the two across it 1.19 each on average. These counts move charge from anions to cations, so they compare only between sites with like neighbours, and to about 0.03 electron. In our tests such counts followed large changes of a gradient, but not always those of about 10%.", "Where the asymmetry is near 1, Vzz's sign and axis say little.", "The remaining notes are on the crystal's structure and ground state.", "Its volume ends 6% smaller than in the measured structure from which it began. The calculation leaves out thermal and zero-point expansion."]}, "run_times": {"this_property": ["r²SCAN+rVV10 single point with electric field gradients (80 atoms, 60 k-points): 40 s on 16 vCPUs (Intel Xeon).", "r²SCAN+rVV10 single point (80 atoms, 60 k-points): 85 s on 16 vCPUs (Intel Xeon).", "Together these used 33 vCPU-minutes."]}}